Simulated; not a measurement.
{"formula": "Zn4Se3S", "space_group": "R3m", "property": "point defect", "of": {"defect": "Ho on Zn's site", "site": ["Zn", "3a", 0, 0, 0.7448]}, "method": {"name": "HSE06 supercell at one k-point, with the atoms held where r²SCAN left them after a search in PBEsol, and corrected for its size, with the 4f electrons of Ho held in the core, as many as Ho³⁺ has", "program": "VASP 6.6.1, with our DFT code for the band gap and the permittivities, and pydefect 0.10.1 for the correction", "known_error": "This sort of defect wasn't checked systematically, but donors' levels deeper than 0.1 eV were 0.3 eV from measured ones on average, and anion vacancies' 0.5 eV; any level at which the 4f shell of Ho gains or loses an electron is missing, and so is any charge that needs one."}, "notes": ["The 4f electrons of Ho are held in the core, so any band edge, level or trapping that they would bring is left out.", "Only the nearest neighbours are listed, so longer bonds may be left out.", "The remaining notes are on the crystal's structure and ground state.", "The gap in r²SCAN is typically 20 to 30% too narrow, by our tests."], "caution": "Some of these results are doubtful; see the notes after them.", "structure": {"cell": {"a": 3.957, "c": 38.791}, "sites": [["Zn", "3a", 0, 0, 0], ["Zn", "3a", 0, 0, 0.2482], ["Zn", "3a", 0, 0, 0.4966], ["Zn", "3a", 0, 0, 0.7448], ["Se", "3a", 0, 0, 0.3114], ["Se", "3a", 0, 0, 0.5598], ["Se", "3a", 0, 0, 0.8081], ["S", "3a", 0, 0, 0.0602]], "relaxed_in": "r²SCAN", "starting_structure": "a calculated one from the Alexandria database"}, "values": {"host_band_gap_eV": 2.47, "stable_charges": [1, 0], "transition_levels": [{"charges": "+1/0", "above_valence_band_eV": 2.45, "below_conduction_band_eV": 0.03, "kind": "shallow donor"}]}, "ground_state": {"method": "r²SCAN", "program": "our DFT code", "energy_above_hull_meV_per_atom": 9, "magnetic_order": "none"}, "notes_on_the_results": {"notes": ["Charges from +1 to −1 were calculated, in a supercell of 56 atoms whose images lie 10.5 Å apart. There, at one mean-value k-point, away from Γ, VASP relaxed 15 defect structures with PBEsol, and then, with r²SCAN, the best at each charge that the defect held. A relaxation stops, often at its first step in the second functional, once it is predicted to gain under 4 meV more in the first or 8 meV in the second, and that gain is counted. One that runs out of steps may have up to 50 meV left. The size correction (after Kumagai and Oba) uses a static permittivity of 9.2 to 9.3 by axis. Of three sites it is on the one that is lowest at a charge of +1, by 0.48 and 0.54 eV in PBEsol. Its other charges were started only there, and on another site its levels may differ. Of the four sites that Zn has, only three were calculated.", "VASP then ran HSE06 on three of the defect's structures and on the perfect cell, with the atoms held. Those are the states that were stable in r²SCAN or might become so, and the hybrid hasn't tested any other charge. The valence-band top is the perfect cell's highest level, moved by r²SCAN's step from its k-point to the true top, and the gap of 2.5 eV is HSE06's by our DFT code.", "As the Fermi level rises through the gap, the defect's charge goes from +1 to 0. (+1/0) is shallow: no deeper state of its electron was found, and a hydrogen-like model with a calculated band mass of 0.16 free-electron masses binds it by roughly 0.025 eV. No negative state was found to be stable in the gap (though the crossing (+1/−1) lies only 0.35 eV inside the conduction band).", "Counting from the valence-band top, the study from r²SCAN's energies, in the same gap, has (+1/0) shallow, about 0.025 eV from the conduction-band bottom by a hydrogen-like model.", "At a charge of +1, it has 3 S at 2.59 Å and 1 Se at 2.70 Å, where Zn had 3 S at 2.39 Å and 1 Se at 2.46 Å.", "A shallow level's depth isn't the hybrid's own, since the model takes its mass and permittivity from the study in r²SCAN. HSE06 often makes so wide a gap too narrow, by a few tenths of an eV or, in the widest, by over 2 eV, so levels may lie further from one edge or both than is given, and one just inside the true gap may be missed."]}, "run_times": {"this_property": ["Our DFT code, r²SCAN single point (8 atoms, 64 k-points): 6 s on 4 vCPUs (Intel Xeon Platinum 8488C).", "Our DFT code, HSE06 single point (8 atoms, 64 k-points): 29 s on 16 vCPUs (AMD EPYC).", "Our DFT code, r²SCAN single point with band energies (8 atoms, 121 k-points, bands at 4 k-points): 11 s on 4 vCPUs (Intel Xeon Platinum 8488C).", "Our DFT code, r²SCAN DFPT Γ-point phonons, permittivity and Born charges with their ground state (8 atoms, 100 k-points, further k-points of its own for the field's response): 3.2 min on 4 vCPUs (AMD EPYC 7R32).", "pydefect, finite-size charge corrections, 23 runs: 2 to 4 s each on 4 vCPUs (AMD EPYC), summing to 58 s.", "Its runs, timed or not, include those on the perfect crystal, and the semilocal search for the defect's structures."]}}